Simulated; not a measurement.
{"formula": "Pb3GeO5", "space_group": "P2_1", "property": "point defect", "of": {"defect": "O vacancy", "site": ["O", "2a", 0.1248, 0.6936, 0.8933]}, "method": {"name": "DD-RSH-CAM supercell at one k-point, with the atoms held where r²SCAN left them after a search in PBEsol, and corrected for its size", "program": "VASP 6.6.1, with our DFT code for the band gap and the permittivities, and pydefect 0.10.1 for the correction", "known_error": "Seven anion vacancies' levels were 0.2 eV from measured ones on average."}, "notes": ["The remaining notes are on the crystal's structure and ground state.", "The gap in r²SCAN is typically 20 to 30% too narrow, by our tests.", "With spin–orbit coupling a gap in r²SCAN is usually too narrow, so it needn't be nearer the real one than the gap without."], "caution": "Some of these results are doubtful; see the notes after them.", "values": {"host_band_gap_eV": 3.96, "stable_charges": [2, 1, 0, -2], "further_charges_may_be_stable": true, "transition_levels": [{"charges": "+2/+1", "above_valence_band_eV": 2.04, "below_conduction_band_eV": 1.91}, {"charges": "+1/0", "above_valence_band_eV": 2.14, "below_conduction_band_eV": 1.81}, {"charges": "0/-2", "above_valence_band_eV": 3.71, "below_conduction_band_eV": 0.25}]}, "structure": {"cell": {"a": 5.314, "b": 10.552, "c": 5.543, "beta": 93.17}, "sites": [["Pb", "2a", 0.0058, 0, 0.019], ["Pb", "2a", 0.0146, 0.7332, 0.4953], ["Pb", "2a", 0.476, 0.2487, 0.0526], ["Ge", "2a", 0.4758, 0.0082, 0.5536], ["O", "2a", 0.1248, 0.6936, 0.8933], ["O", "2a", 0.2, 0.5434, 0.4029], ["O", "2a", 0.3332, 0.0691, 0.8109], ["O", "2a", 0.3296, 0.0904, 0.3058], ["O", "2a", 0.4265, 0.8446, 0.5323]], "relaxed_in": "r²SCAN", "starting_structure": "a measured one from the Crystallography Open Database"}, "ground_state": {"method": "r²SCAN", "program": "our DFT code", "energy_above_hull_meV_per_atom": 0, "magnetic_order": "none"}, "notes_on_the_results": {"notes": ["Charges from +2 to −2 were calculated, in a supercell of 72 atoms whose images lie 11.1 Å apart. There, at one mean-value k-point, away from Γ, VASP relaxed 15 defect structures with PBEsol, and then, with r²SCAN, the best at each charge that the defect held. A relaxation stops, often at its first step in the second functional, once it is predicted to gain under 4 meV more in the first or 8 meV in the second, and that gain is counted. One that runs out of steps may have up to 50 meV left. The size correction (after Kumagai and Oba) uses a static permittivity of 12 to 28 by axis. Of three sites it is on the one that is lowest at a charge of +2, by 0.48 and 0.94 eV in PBEsol. Its other charges were started only there, and on another site its levels may differ. Of the five sites that O has, only three were calculated.", "VASP then ran DD-RSH-CAM on five of the defect's structures and on the perfect cell, with the atoms held. Those are the states that were stable in r²SCAN or might become so, and the hybrid hasn't tested any other charge. The valence-band top is the perfect cell's highest level, moved by r²SCAN's step from its k-point to the true top, and the gap of 4.0 eV is DD-RSH-CAM's by our DFT code. These values leave out spin–orbit coupling, which narrows the ground state's gap by 0.17 eV. DD-RSH-CAM's share of exact exchange falls from 100% at short range to 20% at long range, which is the inverse of the crystal's electronic permittivity, and is half way between at 0.4 Å.", "As the Fermi level rises through the gap, the defect's charge goes from +2 to +1, then 0, then −2. (+2/+1) lies 2.04 eV above the valence-band top and 1.91 eV below the conduction-band bottom. (+1/0) lies 2.14 eV above the valence-band top and 1.81 eV below the conduction-band bottom. (0/−2) lies 3.71 eV above the valence-band top and 0.25 eV below the conduction-band bottom. It takes more than one electron at once, but there the charge −1 lies 0.03 eV higher, so near that a negative U isn't shown.", "Counting from the valence-band top, the study from r²SCAN's energies, in HSE06's gap of 3.3 eV, has (+2/+1) at 1.66 eV; (+1/0) at 1.75 eV; (0/−1) at 3.14 eV; (−1/−2) at 3.14 eV. That puts (+2/+1) 1.65 eV, (+1/0) 1.56 eV, (0/−1) 0.17 eV and (−1/−2) 0.16 eV below HSE06's conduction-band bottom.", "At a charge of +2, its 3 nearest Pb (at first 2.20 to 2.29 Å away) move about 0.4 Å outwards. At a charge of +1, with one unpaired electron and 61% of the atoms' spin on two Pb, its 3 nearest Pb (at first 2.20 to 2.29 Å away) move by up to 0.3 Å outwards and 0.3 Å inwards. At a charge of 0, its 3 nearest Pb (at first 2.20 to 2.29 Å away) move by up to 0.3 Å inwards. At a charge of −2, its 3 nearest Pb (at first 2.20 to 2.29 Å away) move by up to 0.4 Å inwards.", "That near the conduction-band bottom, and at so high a charge, (0/−2) may not lie in the gap at all, given the error of the correction for the cell's size.", "The charge +1 is stable by only 0.05 eV, which is within this method's error, so it may not be stable at all. In our tests on nine oxides of Zn, Cd or main-group metals, DD-RSH-CAM's gap was always wider than the measured one, by 0.7 eV on average. So this gap may be too wide, and levels may lie nearer one edge or both than is given.", "The remaining notes are on the crystal's structure and ground state.", "Learned potentials relaxed some other structures of this formula and put them higher, and DFT didn't calculate them, so one may still be lower."]}, "run_times": {"this_property": ["Our DFT code, r²SCAN DFPT permittivity and Born charges with their ground state (18 atoms, 48 k-points, further k-points of its own for the field's response): 50 s on 4 vCPUs (AMD EPYC 9R45).", "Our DFT code, RPA@r²SCAN dielectric matrix at one q-point with its ground state (18 atoms, 3 k-points, 1,295 empty bands, 150 eV screening cutoff): 83 s on 16 vCPUs (Intel Xeon).", "Our DFT code, DD-RSH-CAM single point (18 atoms, 45 k-points): 2.9 min on 16 vCPUs (AMD EPYC).", "Our DFT code, DD-RSH-CAM's screened stand-in single point with band energies (18 atoms, 45 k-points, bands at 2 k-points): 7.0 min on 16 vCPUs (Intel Xeon).", "Our DFT code, r²SCAN single point (18 atoms, 36 k-points): 20 s on 4 vCPUs (Intel Xeon 6975P-C).", "Our DFT code, HSE06 single point with band energies (18 atoms, 45 k-points, bands at 2 k-points): 2.7 min on 16 vCPUs (AMD EPYC).", "Our DFT code, r²SCAN single point with band energies (18 atoms, 64 k-points, bands at 4 k-points): 16 s on 4 vCPUs (AMD EPYC).", "Our DFT code, r²SCAN DFPT Γ-point phonons, permittivity and Born charges with their ground state (18 atoms, 48 k-points, further k-points of its own for the field's response): 83 s on 16 vCPUs (AMD EPYC).", "pydefect, finite-size charge corrections, 20 runs: 2 to 3 s each on 4 vCPUs (AMD EPYC), summing to 43 s.", "Its runs, timed or not, include those on the perfect crystal, and the semilocal search for the defect's structures."]}}